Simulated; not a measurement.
{"formula": "Na2LiRhH4", "space_group": "Cmcm", "property": "orbital make-up of the electronic states", "method": {"name": "r²SCAN, with Löwdin's projections of the states", "program": "our DFT code", "known_error": "In our tests on 61 crystals, our DFT code and VASP agreed within 0.05 eV on a centre and 1 point on a share nine times in ten, but another choice of orbitals often changes a share by 10 to 60% of itself, and typically moves a centre by 0.1 eV, or by 0.3 for an early metal's d and 0.7 for a metal's p."}, "notes": ["Our DFT code projects the states on free atoms' orbitals, made orthogonal by Löwdin's method, and our own script averages over energy, so counts and shares are approximate.", "A shell's centre is the mean energy of the middle 80% of its filled states, over all its element's atoms, and its marks are the means around their 10% and 90% points. Its count includes its share of the bonds, so a formally empty shell has one too.", "Energies are from the valence-band top, and states are counted down to −12 eV. A shell may have gaps between its marks, so its centre is a mean and needn't be a level. Weight in a distant band can pull a mark far out, and the centre too.", "The shares of the highest filled and the lowest empty state are means over any states that are degenerate with them. Those within 0.3 eV can differ, since a flatter band nearby can outweigh that state."], "caution": "Some of these results are doubtful; see the notes after them.", "values": {"filled_shells": {"Rh 4d": {"electrons_per_atom": 8.7, "centre_eV": -1.39, "lower_mark_eV": -4.5, "upper_mark_eV": -0.7}, "H 1s": {"electrons_per_atom": 1.3, "centre_eV": -3.69, "lower_mark_eV": -5.8, "upper_mark_eV": -2.4}}, "shares_within_0.3_eV_of_the_valence_band_top_percent": {"Rh 4d": 78, "H 1s": 3, "the rest": 18}, "shares_within_0.3_eV_of_the_conduction_band_bottom_percent": {"H 1s": 6, "Rh 4d": 4, "the rest": 90}, "shares_of_the_highest_filled_state_percent": {"Rh 4d": 82, "H 1s": 4, "the rest": 14}, "shares_of_the_lowest_empty_state_percent": {"H 1s": 1, "Rh 4d": 1, "the rest": 97}}, "structure": {"cell": {"a": 4.273, "b": 9.109, "c": 9.888}, "sites": [["Na", "8f", 0, 0.1642, 0.0773], ["Li", "4c", 0, 0.4816, 0.25], ["Rh", "4c", 0, 0.7945, 0.25], ["H", "8f", 0, 0.0738, 0.6356], ["H", "8f", 0, 0.3363, 0.6301]], "relaxed_in": "r²SCAN", "starting_structure": "a calculated one, made by putting other elements into a structure from the Materials Project or the Crystallography Open Database and relaxing it with the learned potential PET-OMat"}, "ground_state": {"method": "r²SCAN", "program": "our DFT code", "energy_above_hull_meV_per_atom": 25, "magnetic_order": "none"}, "notes_on_the_results": {"notes": ["The rest of the states lies in shells that aren't named, such as most elements' outer s, or in no orbital, as between the atoms. At the conduction-band bottom it is so large that the named shells are a poor description. Most metals' empty p shells aren't projected on, so their neighbours' counts and shares take in part of that weight.", "The remaining notes are on the crystal's structure and ground state.", "At its size, the gap in r²SCAN is typically 20 to 40% too narrow, by our tests, and can be under half the real one."]}, "run_times": {"this_property": ["Our DFT code, r²SCAN single point with density of states (16 atoms, 147 k-points, 1,176-point k-mesh for the density of states): 23 s on 16 vCPUs (Intel Xeon)."]}}